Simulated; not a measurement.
{"formula": "Sr3GeO5", "space_group": "P4/ncc", "property": "Seebeck coefficient against doping and temperature", "of": {"carriers": "holes"}, "method": {"name": "Boltzmann equation at a constant relaxation time, on r²SCAN's bands with spin–orbit coupling", "program": "The DFT code and BoltzTraP2 26.3.1", "known_error": "In our only tests with gaps over 1 eV in r²SCAN, on three oxides and TiCoSb, whose gaps reach 2.2 eV, it fell short of all 14 measured coefficients, typically by a third. Our checks add no k-points between the lines that a note describes, so a value can occasionally be off by several times what they show, above all where many bands cross near an edge, as in a supercell."}, "notes": ["Each mass is that of one parabolic band with as many holes and the same conductivity or Seebeck coefficient.", "The values without an axis are for grains of all orientations side by side.", "While one sign of carrier conducts, the coefficient depends on how the relaxation time changes with energy, and not on its length. The second set of values has scattering in proportion to the density of states, which in doped crystals missed measurements by more, nearly always falling short, and sometimes had the wrong sign.", "Doping only moves the Fermi level in the static crystal's bands, which is crude at 10²¹ per cm³. Phonon drag and polarons are left out, and whether the crystal can be so doped or so heated isn't calculated.", "The remaining notes are on the crystal's structure and ground state.", "The gap in r²SCAN is typically 20 to 30% too narrow, by our tests."], "caution": "Some of these results are doubtful; see the notes after them.", "structure": {"origin_choice": 2, "cell": {"a": 7.073, "c": 11.117}, "sites": [["Sr", "4c", 0.25, 0.25, -0.0114], ["Sr", "8f", 0.0559, 0.9441, 0.25], ["Ge", "4b", 0.75, 0.25, 0], ["O", "4c", 0.25, 0.25, 0.2079], ["O", "16g", 0.163, 0.5755, 0.4023]], "relaxed_in": "r²SCAN", "starting_structure": "a calculated one from the Materials Project"}, "values": {"net_doping_per_cm3": [1e+18, 1e+19, 1e+20, 1e+21], "seebeck_coefficient_microvolt_per_K": {"300 K": [811, 612, 414, 215], "600 K": [856, 657, 459, 259], "900 K": [876, 678, 479, 279]}, "seebeck_coefficient_with_scattering_by_density_of_states_microvolt_per_K": {"300 K": [802, 604, 406, 216], "600 K": [872, 674, 476, 278], "900 K": [896, 698, 500, 300]}, "seebeck_coefficient_by_axis_microvolt_per_K": {"a": {"300 K": [803, 604, 406, 206], "600 K": [846, 648, 449, 249], "900 K": [868, 669, 471, 271]}, "c": {"300 K": [884, 685, 487, 285], "600 K": [904, 706, 507, 305], "900 K": [908, 710, 511, 310]}}, "conductivity_over_relaxation_time_1e18_per_ohm_m_s": {"300 K": [0.01, 0.1, 1.0, 10], "600 K": [0.009, 0.09, 0.9, 8.9], "900 K": [0.0081, 0.081, 0.81, 8.0]}, "conductivity_over_relaxation_time_by_axis_1e18_per_ohm_m_s": {"a": {"300 K": [0.014, 0.14, 1.4, 13], "600 K": [0.011, 0.11, 1.1, 11], "900 K": [0.0097, 0.097, 0.97, 9.4]}, "c": {"300 K": [0.0032, 0.032, 0.32, 3.5], "600 K": [0.0046, 0.046, 0.46, 4.8], "900 K": [0.005, 0.05, 0.5, 5.0]}}, "fermi_level_below_the_valence_band_top_eV": {"300 K": [-0.18, -0.12, -0.06, 0.0], "600 K": [-0.41, -0.29, -0.17, -0.05], "900 K": [-0.65, -0.47, -0.3, -0.11]}, "conductivity_mass_in_electron_masses": {"300 K": [2.7, 2.7, 2.7, 2.8], "600 K": [3.1, 3.1, 3.1, 3.2], "900 K": [3.5, 3.5, 3.5, 3.5]}, "seebeck_mass_in_electron_masses": {"300 K": [12, 12, 12, 11], "600 K": [8.3, 8.3, 8.2, 7.9], "900 K": [6.4, 6.4, 6.4, 6.2]}, "highest_power_factor_over_relaxation_time_1e10_W_per_m_K2_s": {"300 K": 47, "600 K": 60, "900 K": 62}, "doping_at_that_power_factor_per_cm3": {"300 K": 1e+21, "600 K": 1e+21, "900 K": 1e+21}, "seebeck_coefficient_at_that_power_factor_microvolt_per_K": {"300 K": 215, "600 K": 259, "900 K": 279}, "gap_of_these_bands_eV": 3.67}, "ground_state": {"method": "r²SCAN", "program": "dft", "energy_above_hull_meV_per_atom": 6, "magnetic_order": "none"}, "notes_on_the_results": {"notes": ["The bands have a gap of 3.67 eV, against a gap of 3.67 eV without spin–orbit coupling.", "Within 0.3 eV of their top, the valence bands have maxima at Γ (one valley, shared by 2 bands), at M (one valley, 0.01 eV lower), at Z (one valley, shared by 2 bands, 0.02 eV lower), at Γ (one valley, 0.03 eV lower) and further off at other points. Valleys with a barrier of under 15 meV between them count as one. Where two bands cross, the interpolation can make the crossing look like a valley.", "The sums count the calculated bands' states within 1.2 eV of the band edges, with BoltzTraP2's limit on the Fermi function's argument (fd._FD_XMAX) set to 60. For the second set, our script finds the mean squared velocity at each energy in bins of 0.005 meV, on up to eight randomly shifted k-meshes.", "BoltzTraP2 interpolated the bands from 585 k-points that symmetry leaves distinct, and misses further points near the edges by about 1 meV. The crystal's lattice planes lie up to 11.1 Å apart, so each k-point near a band edge was put on a line of 16 across the zone, at right angles to those planes. As a check, the sums were repeated with lines of half as many, and with a Fourier series that is smoother from one line to the next, each time with other random shifts. That changes the given tables of Seebeck coefficients and conductivities by 2% or less, with a coefficient's size taken as at least 86 μV/K and at most 500.", "The highest power factor is sought among the dopings of 10¹⁷ to 10²¹ per cm³ that give the coefficient the carriers' own sign, and leave the Fermi level within 0.5 eV of the gap. At 300, 600 and 900 K it is still rising at one of those limits.", "The remaining notes are on the crystal's structure and ground state.", "The crystal's relaxation moved far from the starting structure."]}, "run_times": {"this_property": ["r²SCAN+SOC single point with band energies, 3 runs (36 atoms, 16 k-points): from 65 s (bands at 16 k-points) to 3.5 min (bands at 110 k-points) on 16 vCPUs (Intel Xeon), summing to 7.7 min.", "r²SCAN+SOC single point with band energies, 3 runs (36 atoms, 16 k-points): from 8.7 min to 14 min (both of those: bands at 136 k-points) on 16 vCPUs (Intel Xeon), summing to 35 min.", "BoltzTraP2, band interpolation and Boltzmann transport, 3 runs (36 atoms, 14 bands): from 14 s (304 irreducible k-points) to 18 s (585 irreducible k-points) on 4 vCPUs (AMD EPYC), summing to 49 s.", "BoltzTraP2, band interpolation and search for valleys (36 atoms, 14 bands, 182 irreducible k-points): 2 s on 4 vCPUs (Intel Xeon).", "Together these used 12 vCPU-hours."]}}